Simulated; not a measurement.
{"formula": "Zr2Al", "space_group": "P6_3/mmc", "property": "dilute substitutional solute", "of": {"solute": "Fe"}, "method": {"name": "r²SCAN supercell, relaxed in a fixed cell and corrected for its strain", "program": "dft", "known_error": "In pure non-magnetic metals, plain r²SCAN missed 22 measured heats of solution by 0.13 eV on average and up to 0.5, 32 changes of volume by 0.6 Å³ and up to 3.8, with transition metals' the worst, and 18 bindings with a vacancy by 0.07 eV and up to 0.2, and all three heats at saturation were 0.3 to 0.7 eV too high; no compound was checked."}, "notes": ["One atom of Fe took the place of one of Al or Zr in a supercell of 48 atoms that repeats every 9.8 Å, and the atoms were relaxed in the fixed cell. Each of three unlike sites was calculated.", "An element's sites are numbered in the order in which the structure lists them."], "caution": "The crystal's structure or ground state is in some doubt; see the notes after the results.", "structure": {"cell": {"a": 4.899, "c": 5.937}, "sites": [["Zr", "2a", 0, 0, 0], ["Zr", "2c", "1/3", "2/3", 0.25], ["Al", "2d", "1/3", "2/3", 0.75]], "relaxed_in": "r²SCAN", "starting_structure": "a calculated one from the Materials Project"}, "values": {"replaces": "Al", "heat_of_solution_from_its_element_eV": 0.59, "chemical_potential_of_the_replaced_atom_for_that_heat_from_its_element_eV": -1.16, "heat_of_solution_at_saturation_eV": 0.87, "change_of_volume_Å3_per_solute_atom": -2.8, "solute_moment_μB": 2.8}, "ground_state": {"method": "r²SCAN", "program": "dft", "energy_above_hull_meV_per_atom": 11, "magnetic_order": "none"}, "notes_on_the_results": {"notes": ["Its heat of solution on Al is 0.59 eV, counted from ferromagnetic bcc Fe (space group Im-3m). That is for the growth of the host that favours the solute most, with a chemical potential, counted from the element at 0 K, of −1.16 eV for Al, in equilibrium with solid Zr₄Al₃ from the Materials Project and solid Zr₃Al from the Materials Project. The heat would be 0.88 eV on Zr1 and 1.31 eV on Zr2, in the growth that favours each. At saturation the heat on Al is 0.87 eV, with chemical potentials, counted from the elements at 0 K, of −0.29 eV for Fe and −1.16 eV for Al, in equilibrium with solid Zr₄Al₃ from the Materials Project, solid Zr₃Al from the Materials Project and solid ZrFe₂ from the Materials Project. The higher the heat at saturation, the less dissolves. r²SCAN puts the magnetic metal Fe too low in energy beside many of its compounds, so a heat that is counted from it may be some tenths of an eV too high, above all where the solute loses its moment.", "With the Fe on Al, relaxing moves the nearest atoms: 11 Zr by between 0.12 Å inwards and 0.07 Å outwards. The Fe stays on the site, and as nearest neighbours has 11 Zr at 2.71 to 3.27 Å. By the cell's stress and the host's bulk modulus, each atom of Fe would shrink the crystal by 2.8 Å³, or 13% of a mean atom's volume. The Fe has a moment of 2.78 μB. A real solute's may fluctuate or be screened, which this calculation can't show, and its size and heat depend on it. The cell has a net moment of 1.22 μB, along the solute's.", "On Zr1 the Fe would change the volume by −8.9 Å³, has a moment of 3.08 μB, and has 8 Zr at 2.96 to 3.10 Å and 6 Al at 3.22 Å. On Zr2 it would change the volume by −10.0 Å³, has a moment of 3.00 μB, and has 5 Al at 2.71 to 2.90 Å and 6 Zr at 3.10 Å.", "No site between the atoms was calculated. Each cell was relaxed again after the Fe had been pushed 0.3 Å off its place, so that no symmetry could hold it. That gained no more than 0.02 eV. A lower form may still have been missed. Zero-point motion and the entropy of vibrations are left out.", "The remaining notes are on the crystal's structure and ground state.", "Learned potentials relaxed some other structures of this formula and put them higher, and DFT didn't calculate them, so one may still be lower."]}, "run_times": {"this_property": ["Choice of a supercell: 2 s on 16 vCPUs (Intel Xeon).", "r²SCAN single point, 3 runs (6 atoms, 1,440 k-points): 17 to 18 s each on 4 vCPUs, summing to 52 s.", "r²SCAN single point, 6 runs (48 atoms, spin-polarised): from 45 s to 2.2 min (both of those: 3×3×3 k-mesh) on 16 vCPUs, summing to 8.3 min.", "r²SCAN relaxation in a fixed cell, 12 runs (48 atoms, 3×3×3 k-mesh): from 13 s (4 steps) to 3.9 min (spin-polarised, 6 steps) on 16 vCPUs, summing to 18 min.", "Together these used 7.0 vCPU-hours.", "Its runs, timed or not, include those on the perfect crystal, but not any shared ones behind its elements' energies and its competing phases."]}}